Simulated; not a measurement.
{"formula": "CdF2·2H2O", "space_group": "C2/m", "property": "effective masses", "method": {"name": "r²SCAN+rVV10 without spin–orbit coupling or phonons, as the bare bands' conductivity masses, averaged over each edge's carriers at 300 K", "program": "The DFT code and BoltzTraP2 26.3.1", "known_error": "We have no test on bands as narrow as its holes', whose masses depend strongly on the functional, and whose real carriers often hop as small polarons, while in our tests the electrons' masses of 12 semiconductors were 8% off HSE06's."}, "notes": ["A carrier's mass is the harmonic mean over directions.", "The distance to the next band is the least at one k-point, among the states within 0.1 eV of the edge.", "Coordinates of k are in the reciprocal axes of the conventional cell.", "The remaining notes are on the crystal's structure and ground state.", "The gap in r²SCAN+rVV10 is typically 20 to 30% too narrow, by our tests."], "values": {"electron_mass_mₑ": 0.49, "electron_masses_by_direction_mₑ": {"along b": 0.46, "at 19° from the normal to the ab plane": 0.5, "at 19° from a": 0.53}, "electron_density_of_states_mass_mₑ": 0.49, "effective_density_of_conduction_states_at_300_K_per_cm3": 8.6e+18, "conduction_bottom_at": "Γ", "distance_to_the_next_conduction_band_eV": 4.52, "hole_mass_mₑ": 4.0, "hole_masses_by_direction_mₑ": {"at 18° from [10−1]": 2.9, "at 17° from [101]": 3.8, "along b": 7.9}, "hole_density_of_states_mass_mₑ": 4.1, "effective_density_of_valence_states_at_300_K_per_cm3": 2.1e+20, "valence_top_at": "zone-boundary point k = (0, 1, 0)", "distance_to_the_next_valence_band_eV": 0.44}, "structure": {"cell": {"a": 6.438, "b": 8.009, "c": 3.409, "beta": 102.49}, "sites": [["Cd", "2a", 0, 0, 0], ["O", "4g", 0, 0.2773, 0], ["H", "8j", 0.0995, 0.3495, 0.1828], ["F", "4i", 0.2354, 0, 0.5895]], "relaxed_in": "r²SCAN+rVV10", "starting_structure": "a calculated one, made by putting other elements into a structure from the Materials Project or the Crystallography Open Database and relaxing it with the learned potential PET-OMat"}, "ground_state": {"method": "r²SCAN+rVV10", "program": "dft", "energy_above_hull_meV_per_atom": 19, "magnetic_order": "none"}, "run_times": {"this_property": ["r²SCAN+rVV10 single point with band energies, 4 runs (9 atoms, 120 k-points): from 3 s to 6 s (both of those: bands at 320 k-points) on 16 vCPUs, summing to 20 s.", "r²SCAN+rVV10 single point with band energies (9 atoms, 120 k-points, bands at 144 k-points): 9 s on 4 vCPUs (Intel Xeon).", "BoltzTraP2, band interpolation and Boltzmann transport (9 atoms, 4 bands, 582 irreducible k-points): 12 s on 4 vCPUs (Intel Xeon).", "Together these used 6.7 vCPU-minutes."]}}